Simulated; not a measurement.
{"formula": "InAlN2", "space_group": "Pmc2_1", "property": "point defect", "of": {"defect": "N vacancy", "site": ["N", "2a", 0, 0.1893, 0.5937]}, "method": {"name": "r²SCAN supercell at one k-point, searched from several starting structures in PBEsol, corrected for its size, and set against HSE06's band edges", "program": "VASP 6.6.1, with our DFT code for the band edges and the permittivity, and pydefect 0.10.1 for the correction", "known_error": "Seven anion vacancies' levels were 0.6 eV from measured ones on average; formation energies were 0.5 eV off for Schottky and Frenkel pairs, nearly all in halides, and a like calculation of neutral oxygen vacancies was 0.8 eV off."}, "notes": ["The remaining notes are on the crystal's structure and ground state.", "The gap in r²SCAN is typically 20 to 30% too narrow, by our tests."], "caution": "Some of these results are doubtful; see the notes after them.", "values": {"host_band_gap_eV": 2.5, "stable_charges": [3, 2, 1, 0], "further_charges_may_be_stable": true, "transition_levels": [{"charges": "+3/+2", "above_valence_band_eV": 0.35, "below_conduction_band_eV": 2.15}, {"charges": "+2/+1", "above_valence_band_eV": 0.37, "below_conduction_band_eV": 2.13}, {"charges": "+1/0", "above_valence_band_eV": 2.48, "below_conduction_band_eV": 0.03, "kind": "shallow donor"}], "formation_energy_with_fermi_level_at_valence_band_top_eV": {"+3": -0.17, "+2": 0.18, "+1": 0.55, "0": 3.03}, "formation_energy_with_fermi_level_in_mid_gap_eV": 1.8, "growth_for_these_energies": {"chemical_potentials_from_elements_at_0_K_eV": {"N": -0.2}, "in_equilibrium_with": ["the phases into which the crystal would decompose, in its place", "elemental In", "solid AlN from the Materials Project"]}, "unpaired_electrons": {"+3": 0, "+2": 1, "+1": 0}, "capture_of_a_carrier": {"charge_before": 2, "captures": "electron", "zero_phonon_line_eV": 2.13, "relaxation_energy_eV": 0.78, "mean_phonon_energy_meV": 39, "huang_rhys_factor": 19.9, "classical_barrier_to_nonradiative_capture_eV": 0.59, "emission_peak_if_radiative_eV": 1.36, "emission_width_at_300_K_eV": 0.51}}, "structure": {"cell": {"a": 3.294, "b": 5.771, "c": 5.372}, "sites": [["In", "2a", 0, 0.176, 0], ["Al", "2b", 0.5, 0.3394, 0.4984], ["N", "2a", 0, 0.1893, 0.5937], ["N", "2b", 0.5, 0.3659, 0.1484]], "relaxed_in": "r²SCAN", "starting_structure": "an ordered model of a disordered alloy, made by putting other elements into a structure from the Materials Project or the Crystallography Open Database and relaxing it with the learned potential PET-OMat"}, "ground_state": {"method": "r²SCAN", "program": "our DFT code", "energy_above_hull_meV_per_atom": 39, "magnetic_order": "none"}, "notes_on_the_results": {"notes": ["Charges from +3 to −1 were calculated, in a supercell of 64 atoms whose images lie 10.3 Å apart. There, at one mean-value k-point, away from Γ, VASP relaxed 14 defect structures with PBEsol, and then, with r²SCAN, the best at each charge that the defect held. A relaxation stops, often at its first step in the second functional, once it is predicted to gain under 4 meV more in the first or 8 meV in the second, and that gain is counted. One that runs out of steps may have up to 50 meV left. The size correction (after Kumagai and Oba) uses a static permittivity of 9.6 to 11.0 by axis. Of two sites it is on the one that is lowest at a charge of +3, by 0.01 eV in PBEsol. Its other charges were started only there, and on another site its levels may differ.", "Aligned by the mean electrostatic potential, HSE06's valence-band top lies 0.58 eV below r²SCAN's, and its conduction-band bottom 0.13 eV above r²SCAN's, whose gap is 1.80 eV with the supercell's settings. Unless it is said below, a deep level stays put while those edges move, so its depth changes by that edge's shift.", "The level (+1/0) is shallow: no deeper state of its electron was found by a search that began in PBEsol, and a hydrogen-like model with a calculated band mass of 0.21 free-electron masses binds it by roughly 0.028 eV.", "At a charge of +3, its 2 nearest Al (at first 1.93 Å away) move about 0.5 Å outwards, and its 2 nearest In (at first 2.18 Å away) move about 0.4 Å outwards. At a charge of +2, with one unpaired electron and 48% of the atoms' spin on two In and two N, its 2 nearest Al (at first 1.93 Å away) move about 0.4 Å outwards, and its 2 nearest In (at first 2.18 Å away) move about 0.1 Å outwards. At a charge of +1, its 2 nearest Al (at first 1.93 Å away) move about 0.3 Å outwards, and its 2 nearest In (at first 2.18 Å away) move about 0.15 Å inwards.", "By these energies the crystal can't form from N₂ at 1000 K and 1 bar (−1.03 eV for N), so, of the growths that its competing phases allow, the one that needs the least of that gas is taken, whether or not it is the best. These energies put the crystal 39 meV per atom above its competing phases of other formulas, so it is taken as level with them, which narrows the chemical potentials' range or fixes them.", "At a charge of +2 the defect can capture an electron from the conduction-band bottom, which frees 2.13 eV. The atoms then move, by 3.8 amu^½ Å in mass-weighted distance, and give 0.78 eV to phonons, so the emission peaks at 1.36 eV. Of that relaxation, 0.14 eV is the correction for the cell's size, mostly for the ions' polarisation beyond it. The motion and its forces are only those within the cell. By the forces that set off that motion, the phonons' mean energy is 39 meV, and so the Huang–Rhys factor is 20. That makes the band 0.41 eV wide at half its height in the cold, and 0.51 eV at 300 K. The two states' parabolas cross 0.59 eV up, which is the classical barrier to capture without light. Any error in HSE06's gap passes into these energies. Stiff modes rule the phonons' mean energy, so the Huang–Rhys factor is a lower bound. In our tests in GaN, this method's emission peaks were 0.15 to 0.9 eV too low.", "No search was made for a distortion that traps its electron on the host's atoms, and one so light is taken to stay free.", "A separate search, for the crystal's doping limits, found this defect lower, with a formation energy at the valence-band top of 0.27 eV at a charge of +1, though perhaps on another site. So a stable charge or a level may be missing or wrong here.", "With the Fermi level at the valence-band top, the formation energy is 6.62 eV at a charge of −1. By these runs that charge is never stable, and in a larger cell the defect may not keep it.", "With the Fermi level less than 0.06 eV above the valence-band top its energy is below zero, so it would form until it had pushed the Fermi level back.", "The level (+3/+2) lies inside r²SCAN's own valence band, and would leave the gap if it moved with that edge to HSE06's. The level (+2/+1) lies inside r²SCAN's own valence band, and would leave the gap if it moved with that edge to HSE06's. The charge +2 is stable by only 0.01 eV, which is within this method's error, so it may not be stable at all. HSE06 often makes so wide a gap too narrow, by a few tenths of an eV or, in the widest, by over 2 eV, so levels may lie further from one edge or both than is given, and one just inside the true gap may be missed. The edges' error also passes into the formation energies of charged states, and of those with a shallow or localised carrier.", "The remaining notes are on the crystal's structure and ground state.", "Another structure of this formula, one from the Materials Project in space group Pna2_1, lies 26 meV per atom below the crystal."]}, "run_times": {"this_property": ["Our DFT code, r²SCAN single point (8 atoms, 90 k-points): 6 s on 4 vCPUs (AMD EPYC).", "Our DFT code, HSE06 single point with band energies (8 atoms, 108 k-points, bands at 2 k-points): 31 s on 16 vCPUs (AMD EPYC).", "Our DFT code, r²SCAN single point with band energies (8 atoms, 250 k-points, bands at 4 k-points): 8 s on 4 vCPUs (AMD EPYC).", "Our DFT code, r²SCAN DFPT Γ-point phonons, permittivity and Born charges with their ground state (8 atoms, 144 k-points, further k-points of its own for the field's response): 22 s on 16 vCPUs (AMD EPYC).", "pydefect, finite-size charge corrections, 18 runs: 2 to 3 s each on 4 vCPUs, summing to 38 s.", "Its runs, timed or not, include those on the perfect crystal, and any on an element, but not those behind its hull of competing phases."]}}